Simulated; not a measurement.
{"formula": "MgZn2S3", "space_group": "Imm2", "property": "doping limits", "method": {"name": "r²SCAN supercells of the charged native defects, at one k-point, corrected for their size, and set against HSE06's band edges", "program": "VASP 6.6.1, with our DFT code for the band edges and the permittivity, and pydefect 0.10.1 for the correction", "known_error": "Where two crystals' limits differed by 0.75 eV or more, the one with the lower value had reached the higher measured carrier density in 26 of 26 p-type pairs, mostly against three oxides, and 36 of 47 n-type ones, and in wide gaps the limits can be too hopeful by 0.7 eV or more."}, "notes": ["The limits are from vacancies of Mg, Zn and S; interstitial Mg, Zn and S; the antisites S on Mg, S on Zn, Mg on S and Zn on S. Net charges are in brackets, with any spin. With its electrons paired, each is taken at its usual charges, or, if it has none, at growing charges of both signs, up to one that is too great for it, and beyond 4 only as far as its ions' full charges lead. Unpaired electrons are tried where one of those states has a level for them. A listed state needn't be the defect's stable one anywhere in the gap, and at a high charge may include carriers that the host traps beside it. The supercell has 48 atoms, and its images lie 9.5 Å apart. There, at one mean-value k-point, away from Γ, VASP relaxed 80 defect structures with PBEsol, and then, with r²SCAN, each defect's best at each charge that it held. A relaxation stops, often at its first step in the second functional, once it is predicted to gain under 4 meV more in the first or 8 meV in the second, and that gain is counted. One that runs out of steps may have up to 50 meV left. The size correction (after Kumagai and Oba) uses a static permittivity of 7.7 to 7.9 by axis.", "A limit is the Fermi level at which the first of these native defects costs nothing, and says nothing of whether a dopant dissolves or is shallow.", "The remaining notes are on the crystal's structure and ground state.", "The gap in r²SCAN is typically 20 to 30% too narrow, by our tests."], "caution": "Some of these results are doubtful; see the notes after them.", "values": {"host_band_gap_eV": 3.69, "p_type_limit_above_valence_band_eV": 0.0, "n_type_limit_below_conduction_band_eV": 0.14, "growth_for_these_limits": "the best for each doping"}, "structure": {"cell": {"a": 3.869, "b": 11.63, "c": 5.489}, "sites": [["Mg", "2a", 0, 0, 0], ["Zn", "4d", 0, 0.3315, 0.001], ["S", "2b", 0, 0.5, 0.2335], ["S", "4d", 0, 0.1716, 0.2585]], "relaxed_in": "r²SCAN", "starting_structure": "a calculated one from the Alexandria database"}, "ground_state": {"method": "r²SCAN", "program": "our DFT code", "energy_above_hull_meV_per_atom": 21, "magnetic_order": "none"}, "notes_on_the_results": {"notes": ["Aligned by the mean electrostatic potential, HSE06's valence-band top lies 0.46 eV below r²SCAN's, and its conduction-band bottom 0.14 eV above r²SCAN's, whose gap is 3.09 eV with the supercell's settings. The chemical potentials are bounded by the crystal's competing phases, calculated in our DFT code with r²SCAN at 0 K. Any lower form of its own formula is ignored. These energies put the crystal 21 meV per atom above its competing phases of other formulas, which is within the functional's error, so it is taken as level with them, which narrows the chemical potentials' range or fixes them.", "p-type limit: 0.00 eV, counted from the valence-band top into the gap. With the Fermi level there, interstitial Zn (2+) costs nothing. The mean of this limit and that from DD-RSH-CAM's edge is too near zero to tell whether p-type doping is hindered. This is with chemical potentials, counted from the elements at 0 K, of −3.35 eV for Mg, −1.96 eV for Zn and 0.00 eV for S, in equilibrium with elemental S, solid MgS from the Materials Project and solid ZnS from the Materials Project.", "In that growth, with the Fermi level at the valence-band top, the formation energies, in the order in which the donors would pin it, are −0.01 eV for interstitial Zn (2+), 0.06 eV for interstitial Mg (2+), 0.44 eV for the S vacancy (2+), 1.09 eV for S on Mg (3+, spin 1/2), 0.88 eV for S on Mg (2+), 2.13 eV for S on Mg (4+), 1.83 eV for S on Zn (3+, spin 1/2), 1.27 eV for S on Zn (2+), 2.56 eV for Zn on S (4+), 2.60 eV for S on Zn (4+), 2.90 eV for Mg on S (4+), 2.91 eV for Zn on S (3+, spin 1/2), 3.30 eV for Mg on S (3+, spin 1/2), 1.16 eV for S on Mg (+, spin 1/2), 1.46 eV for S on Zn (+, spin 1/2), 3.18 eV for Zn on S (2+), 4.13 eV for Mg on S (2+), 2.64 eV for the S vacancy (+, spin 1/2), 3.06 eV for interstitial Zn (+, spin 1/2), 3.84 eV for interstitial Mg (+, spin 1/2), 5.01 eV for Zn on S (+, spin 1/2) and 6.34 eV for Mg on S (+, spin 1/2). Where a defect costs more at a greater charge, by these energies it never takes that charge with the Fermi level in the gap. Interstitial Zn (2+) has 4 S at 2.32 Å.", "n-type limit: 0.14 eV, counted from the conduction-band bottom into the gap. With the Fermi level there, the Mg vacancy (2−) costs nothing. The mean of this limit and that from DD-RSH-CAM's edge is too near zero to tell whether n-type doping is hindered. This is with chemical potentials, counted from the elements at 0 K, of −1.39 eV for Mg, 0.00 eV for Zn and −1.96 eV for S, in equilibrium with elemental Zn, solid MgS from the Materials Project and solid ZnS from the Materials Project.", "In that growth, with the Fermi level at the conduction-band bottom, the formation energies, in the order in which the acceptors would pin it, are −0.27 eV for the Mg vacancy (2−), −0.11 eV for the Zn vacancy (2−), 1.66 eV for the S vacancy (2−), 4.00 eV for S on Mg (4−), 3.74 eV for Zn on S (3−, spin 1/2), 5.01 eV for Zn on S (4−), 2.69 eV for Zn on S (2−), 4.12 eV for S on Mg (3−, spin 1/2), 6.26 eV for Mg on S (4−), 3.15 eV for interstitial S (2−), 5.34 eV for Mg on S (3−, spin 1/2), 3.67 eV for S on Mg (2−), 1.86 eV for the S vacancy (−, spin 1/2), 2.06 eV for the Mg vacancy (−, spin 1/2), 4.29 eV for Mg on S (2−), 2.15 eV for the Zn vacancy (−, spin 1/2), 2.67 eV for Zn on S (−, spin 1/2), 4.19 eV for interstitial S (−, spin 1/2), 4.41 eV for Mg on S (−, spin 1/2) and 4.64 eV for S on Mg (−, spin 1/2). Where a defect costs more at a greater charge, by these energies it never takes that charge with the Fermi level in the gap. Around the Mg vacancy (2−), its 4 nearest S (at first 2.44 Å away) move about 0.1 Å inwards.", "HSE06 often falls short in a gap this wide. DD-RSH-CAM, a hybrid whose exact exchange follows the crystal's screening in r²SCAN, puts the band edges 4.5 eV apart, by our DFT code and without spin–orbit coupling. With its edges in place of HSE06's, the same defects would give a p-type limit of 0.53 eV and an n-type limit of 0.44 eV. In our tests on four oxides and nitrides, published n-type limits lay within about 0.2 eV of DD-RSH-CAM's, and three p-type ones between the two hybrids'.", "A hole or an electron in a wide orbital that is made of a band's own states is taken to move with that band's edge from r²SCAN to HSE06. The formation energies above include that change, which is 0.14 eV for interstitial Mg (+, spin 1/2).", "Another form of this crystal is 4 meV per atom lower, so this one may be unstable to a distortion that this supercell can't hold."]}, "run_times": {"this_property": ["Our DFT code, r²SCAN single point (6 atoms, 72 k-points): 8 s on 4 vCPUs (AMD EPYC).", "Our DFT code, HSE06 single point (6 atoms, 48 k-points): 18 s on 16 vCPUs (AMD EPYC).", "Our DFT code, r²SCAN single point with band energies (6 atoms, 144 k-points, bands at 4 k-points): 8 s on 4 vCPUs (AMD EPYC).", "Our DFT code, r²SCAN DFPT Γ-point phonons, permittivity and Born charges with their ground state (6 atoms, 72 k-points, further k-points of its own for the field's response): 30 s on 4 vCPUs (AMD EPYC).", "pydefect, finite-size charge corrections, 122 runs: 1 to 3 s each on 4 vCPUs, summing to 4.1 min.", "Our DFT code, r²SCAN DFPT permittivity and Born charges with their ground state (6 atoms, 72 k-points, further k-points of its own for the field's response): 30 s on 4 vCPUs (AMD EPYC).", "Our DFT code, RPA@r²SCAN dielectric matrix at one q-point with its ground state (6 atoms, 9 k-points, 1,108 empty bands, 150 eV screening cutoff): 28 s on 16 vCPUs (AMD EPYC).", "Our DFT code, DD-RSH-CAM single point (6 atoms, 48 k-points): 23 s on 16 vCPUs (AMD EPYC).", "Its runs, timed or not, include those on the perfect crystal, and any on an element, but not those behind its hull of competing phases."]}}